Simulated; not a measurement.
{"formula": "RhSnS", "space_group": "P2_1/c", "property": "infrared spectrum", "method": {"name": "r²SCAN, from the harmonic vibrations at Γ and the Born charges", "program": "dft", "known_error": "In our tests of r²SCAN on 200 measured infrared and Raman lines of 41 crystals, half of the frequencies were within 1.6% and nine in ten within 7%, soft ones worst, but no intensity was compared with a measurement."}, "notes": ["By symmetry, the optical modes are 9Ag + 9Bg, seen in Raman spectra alone; and 8Au + 7Bu, seen in infrared spectra alone.", "Only a few kinds of bond are examined in naming a mode's motion, so it may also stretch others.", "The lines are at their harmonic, transverse frequencies. Stability away from Γ wasn't calculated. Intensities are areas, averaged over directions and for a mole of the formula as it's written. A relative one has the largest as 100, and is null where symmetry forbids the line. Brackets give the direction of the field that is absorbed. Only the main shares of the kinetic energy are given.", "The values leave out spin–orbit coupling."], "caution": "Some of these results are doubtful; see the notes after them.", "structure": {"cell": {"a": 6.234, "b": 6.208, "c": 6.264, "beta": 111.93}, "sites": [["Rh", "4e", 0.2024, 0.0128, 0.1945], ["Sn", "4e", 0.3516, 0.6319, 0.1272], ["S", "4e", 0.1499, 0.1313, 0.8186]], "relaxed_in": "r²SCAN", "starting_structure": "a calculated one from the Alexandria database"}, "values": {"infrared_active_lines": 15, "strongest_line_cm-1": null}, "ground_state": {"method": "r²SCAN", "program": "dft", "energy_above_hull_meV_per_atom": 0, "magnetic_order": "none"}, "notes_on_the_results": {"notes": ["In r²SCAN the gap is only 0.25 eV, under the 0.3 eV that we ask of an infrared spectrum. So the spectrum's numbers are only as calculated, and none but the number of lines counts as a value.", "The second strongest line, at 257 cm⁻¹, is 88% as strong as the strongest, so a small error could make them change places.", "The Born charges, as means over directions and each element's atoms, are −4.95 for Rh, 3.87 for Sn and 1.08 for S. A line's dipole needn't follow from the mean Born charges, since their principal values run from −6.62 to −3.46 for Rh and from 0.45 to 2.24 for S.", "The remaining notes are on the crystal's structure and ground state.", "In r²SCAN, a gap as narrow as this crystal's is often half the real one, or less."]}, "run_times": {"this_property": ["r²SCAN DFPT Γ-point phonons, permittivity and Born charges with their ground state (12 atoms, 180 k-points, 8×8×8 k-mesh for the density and further k-points of its own for the field's response): 4.0 min on 16 vCPUs (AMD EPYC)."]}}